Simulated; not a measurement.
{"material": "TiN on BeTe(110)", "family": "semiconductors under one contact", "design": {"semiconductor": "BeTe", "face": "(110)", "contact": "TiN"}, "name": "TiN on BeTe(110)", "semiconductor": "BeTe", "semiconductor_face": "(110)", "contact": "TiN", "contact_structure": "rock salt", "contact_space_group": "Fm-3m", "spin": "none, so any magnetic order is left out", "terminating_element": null, "segregated_element": null, "method": "Periodic cells of alternating semiconductor and contact, each with two interfaces and its own orientation of the contact, which takes the strain. The learned potential PET-MAD chose each cell's endings and arrangement. Our DFT code then relaxed all but the semiconductor's middle in r²SCAN (PAW, 480 eV). A barrier joins r²SCAN's Fermi level to the bulk's HSE06 band edges through the electrostatic potential in that middle, with spin–orbit coupling in the valence edge. It and the interface energy are means of the cell's two interfaces. The interface energy is against the bulk semiconductor and the strained contact, whose strain energy is the learned potential's, at the chemical potentials given, which are in the middle of any range that is left free, and against the pure element for any added atoms. That with no reservoir has each cell at the potentials that favour it least, of those that the two crystals allow. A relaxation has settled once its forces are under 0.12 eV/Å and the next step promises under 0.03 eV, or once they are under 0.35 eV/Å and two steps have gained under 0.03 eV.", "check_against_measurements": {"summary": "The calculated electron barriers were compared with 84 published values, for cleanly laid metals and a few silicides on 16 semiconductors, and their difference between two semiconductors under one contact was 0.42 eV off (root mean square), or 0.38 eV without two partly finished cases. Diamond, SiC, GaN and ZnO were then set aside, as their barriers had been 0.6 to 1.2 eV off in separate checks of changing the contact, and on the other eleven it was 0.30 eV off, against 0.58 eV for predicting none, with barriers that were 0.16 eV too low on average, and nearly 0.4 eV on ZnS, ZnTe and CdTe. The difference between two contacts on one III–V crystal was worse than predicting none, and so was that between two nitrides or other such compounds on Si or Ge. On Ge, counting a later comparison, six of the seven contacts that were calculated under 0.35 eV measure 0.49 to 0.60. The ordered alloys, InAs, GaSb, AlSb, AlP, BP, BAs, BeTe, CdSe, the polar faces of CdS, compound contacts on any of these but Si and Ge, hole barriers, interface energies and the effect of changing the face are unchecked.", "properties": {"electron barrier": {"bar": "missed, with an error in a change of 0.42 eV, against a bar of 0.40 and 1.50 for predicting no change, once two partly finished cases are counted", "least_change_taken_as_resolved": "0.45 eV"}}, "failed": {"a barrier's change between two contacts on one III–V crystal": "an error in a change of 0.22 eV, against a bar of 0.40 and 0.17 for predicting no change", "a barrier's change between two nitrides or other such compounds on Si or Ge": "an error in a change of 0.36 eV, against a bar of 0.40 and 0.26 for predicting no change"}}, "notes": ["every interface is clean and at 0 K; the search lets the outer 3 to 4 Å of each crystal mix, which for a reactive metal can take up most or all of the contact, as that may be only 11 Å thick", "the search is short and can miss the lowest arrangement, and the barriers have no image lowering or band bending", "the k-mesh is shifted to leave out the zone's centre, so states at a band's very edge aren't sampled; a negative barrier means that the Fermi level lies in the band, and its size is rough", "VASP supplied the band edges' small steps from the k-mesh to the true extrema, and the spin–orbit shift"], "caution": "Some of these results are doubtful; see the notes after them.", "electron_barrier_eV": 2.06, "hole_barrier_eV": 0.35, "hse06_band_gap_eV": 2.41, "interface_energy_J_per_m2": 1.51, "interface_energy_with_no_reservoir_J_per_m2": 1.94, "values_are": "means over the cells", "cells_without_a_result": 0, "barrier_standard_error_eV": 0.1, "barrier_standard_error_is": "from the 0.14 eV by which such a contact's cells usually scatter", "chemical_potentials_against_the_elements_eV": {"Be": -0.47, "Te": -0.47, "Ti": -1.95, "N": -1.95}, "cells": [{"contact_face": "(311)", "contact_strains_percent": [5.3, -3.5], "area_angstrom2": 90.6, "formula": "Be52N57Te58Ti60", "electron_barrier_eV": 1.97, "hole_barrier_eV": 0.44, "interface_energy_J_per_m2": 1.56, "rough_electron_barriers_at_the_semiconductors_upper_and_lower_faces_from_the_field_in_its_middle_eV": [1.9, 2.04], "k_mesh": [4, 2, 1], "largest_force_eV_per_angstrom": 0.079, "relaxation_settled": true, "thickest_mixed_layer_angstrom": 0.0, "contact_atoms": 117, "contact_atoms_over_3.6_angstrom_from_the_semiconductors": 81, "structure_from_the_learned_potential": {"lattice_angstrom": [[4.002, 5.66, 0.0], [-12.007, 5.66, 0.0], [3.154, -0.005, 42.258]], "species": ["N", "N", "N", "N", "N", "N", "Ti", "Ti", "Ti", "Ti", "Ti", "Ti", "N", "N", "N", "N", "N", "N", "Ti", "Ti", "Ti", "Ti", "Ti", "Ti", "N", "N", "N", "N", "N", "N", "Ti", "Ti", "Ti", "Ti", "Ti", "Ti", "Te", "Te", "Te", "Te", "Te", "Te", "Be", "Te", "Te", "Te", "Te", "Be", "Be", "Be", "Be", "Be", "Be", "Be", "Be", "Te", "Te", "Te", "Te", "Te", "Te", "Te", "Te", "Be", "Be", "Be", "Be", "Te", "Te", "Te", "Te", "Be", "Be", "Be", "Be", "Te", "Te", "Te", "Te", "Be", "Be", "Be", "Be", "Te", "Te", "Te", "Te", "Be", "Be", "Be", "Be", "Te", "Te", "Te", "Te", "Be", "Be", "Be", "Be", "Te", "Te", "Te", "Te", "Be", "Be", "Be", "Be", "Te", "Te", "Te", "Te", "Be", "Be", "Be", "Be", "Te", "Te", "Te", "Te", "Be", "Be", "Be", "Be", "Be", "Be", "Te", "Te", "Be", "Te", "Be", "Te", "Te", "Be", "Te", "Be", "Be", "Be", "Te", "Te", "Te", "Te", "Be", "Be", "Be", "Te", "Te", "N", "N", "N", "Ti", "Ti", "Ti", "Ti", "Ti", "Ti", "N", "N", "N", "N", "N", "N", "Ti", "Ti", "Ti", "Ti", "Ti", "Ti", "N", "N", "N", "N", "N", "N", "Ti", "Ti", "Ti", "Ti", "Ti", "Ti", "N", "N", "N", "N", "N", "N", "Ti", "Ti", "Ti", "Ti", "Ti", "Ti", "N", "N", "N", "N", "N", "N", "Ti", "Ti", "Ti", "Ti", "Ti", "Ti", "N", "N", "N", "N", "N", "N", "Ti", "Ti", "Ti", "Ti", "Ti", "Ti", "N", "N", "N", "N", "N", "N", "Ti", "Ti", "Ti", "Ti", "Ti", "Ti"], "cartesian_positions_angstrom": [[-1.724, 7.75, -18.0], [-6.389, 4.924, -18.0], [-0.413, 2.058, -18.0], [-1.066, 4.904, -17.996], [-7.062, 7.747, -17.996], [-7.733, 10.563, -17.984], [-2.777, 5.944, -17.405], [-3.448, 8.8, -17.398], [-8.126, 5.931, -17.398], [-2.122, 3.103, -17.389], [-8.81, 8.784, -17.385], [2.518, 5.9, -17.368], [-9.812, 6.963, -16.695], [-4.447, 7.006, -16.684], [-3.791, 4.167, -16.67], [0.863, 6.975, -16.66], [-5.134, 9.811, -16.652], [1.526, 4.126, -16.629], [-6.272, 7.962, -16.153], [-6.958, 10.763, -16.121], [-0.885, 8.022, -16.082], [0.426, 2.29, -16.081], [-5.547, 5.191, -16.08], [-0.227, 5.136, -16.06], [-1.867, 6.241, -15.497], [-0.561, 0.498, -15.477], [-1.209, 3.363, -15.474], [-6.527, 3.437, -15.474], [-7.209, 6.221, -15.457], [-7.851, 9.017, -15.449], [-8.778, 7.321, -15.005], [-3.37, 7.337, -14.996], [-2.759, 4.481, -14.954], [-2.099, 1.622, -14.948], [-8.033, 4.515, -14.926], [2.599, 4.441, -14.794], [1.258, 2.173, -13.37], [-4.645, 5.822, -13.302], [0.538, 5.378, -13.281], [-3.976, 2.692, -13.255], [-7.982, 4.28, -12.215], [-7.949, 10.116, -12.182], [-6.041, 8.901, -11.692], [-1.975, 7.133, -10.127], [-1.994, 1.524, -10.116], [-10.014, 7.143, -10.021], [-6.033, 7.13, -10.018], [-8.02, 11.39, -10.057], [-8.101, 5.736, -10.026], [-3.945, 6.02, -9.551], [0.049, 6.019, -9.534], [-2.032, 8.463, -8.054], [-1.977, 2.793, -8.059], [-9.958, 8.458, -8.021], [-6.042, 8.548, -7.976], [-8.002, 4.258, -8.048], [-8.02, 9.942, -8.026], [-4.005, 4.223, -8.007], [0.019, 4.217, -7.99], [-6.004, 7.075, -6.004], [-2.001, 7.075, -6.004], [-10.006, 7.075, -6.004], [-2.001, 1.415, -6.004], [-8.005, 5.66, -6.004], [-4.002, 5.66, -6.004], [0.0, 0.0, -6.004], [0.0, 5.66, -6.004], [-8.005, 4.245, -4.002], [-4.002, 4.245, -4.002], [-8.005, 9.905, -4.002], [0.0, 4.245, -4.002], [-6.004, 8.49, -4.002], [-6.004, 2.83, -4.002], [2.001, 2.83, -4.002], [-2.001, 2.83, -4.002], [-6.004, 7.075, -2.001], [-2.001, 7.075, -2.001], [-10.006, 7.075, -2.001], [-2.001, 1.415, -2.001], [-8.005, 5.66, -2.001], [-4.002, 5.66, -2.001], [0.0, 0.0, -2.001], [0.0, 5.66, -2.001], [-8.005, 4.245, 0.0], [-4.002, 4.245, 0.0], [-8.005, 9.905, 0.0], [0.0, 4.245, 0.0], [-6.004, 8.49, 0.0], [-6.004, 2.83, 0.0], [2.001, 2.83, 0.0], [-2.001, 2.83, 0.0], [-6.004, 7.075, 2.001], [-2.001, 7.075, 2.001], [-10.006, 7.075, 2.001], [-2.001, 1.415, 2.001], [-8.005, 5.66, 2.001], [-4.002, 5.66, 2.001], [0.0, 0.0, 2.001], [0.0, 5.66, 2.001], [-8.005, 4.245, 4.002], [-4.002, 4.245, 4.002], [-8.005, 9.905, 4.002], [0.0, 4.245, 4.002], [-6.004, 8.49, 4.002], [-6.004, 2.83, 4.002], [2.001, 2.83, 4.002], [-2.001, 2.83, 4.002], [-6.004, 7.075, 6.004], [-2.001, 7.075, 6.004], [-10.006, 7.075, 6.004], [-2.001, 1.415, 6.004], [-8.005, 5.66, 6.004], [-4.002, 5.66, 6.004], [0.0, 0.0, 6.004], [0.0, 5.66, 6.004], [-3.998, 4.238, 7.985], [-8.021, 4.237, 8.017], [0.019, 4.256, 8.007], [-8.016, 9.916, 8.031], [-2.008, 8.501, 7.98], [-6.033, 8.497, 7.986], [-10.0, 8.477, 8.028], [-1.981, 2.836, 8.006], [-4.03, 5.681, 9.958], [-8.038, 5.628, 10.048], [-2.011, 7.074, 9.951], [-6.047, 7.046, 9.948], [0.049, 5.715, 9.989], [-10.006, 7.04, 10.049], [-8.01, 11.276, 10.102], [-1.959, 1.459, 10.03], [-4.046, 4.282, 11.932], [-1.973, 8.443, 11.954], [-8.073, 4.202, 12.083], [-9.945, 8.546, 11.951], [-6.073, 8.489, 11.877], [-2.02, 2.964, 11.982], [0.101, 4.306, 11.97], [-7.987, 9.946, 12.161], [-5.957, 6.977, 13.852], [-1.954, 6.941, 13.862], [1.13, 5.259, 13.983], [-3.986, 5.41, 14.114], [-9.138, 5.08, 14.122], [-9.96, 7.349, 14.275], [-2.049, 1.833, 14.076], [-4.306, 4.529, 15.426], [0.935, 4.56, 15.373], [-5.582, 10.055, 15.443], [-5.216, 2.856, 16.067], [0.069, 2.791, 16.019], [-6.536, 8.474, 16.13], [-0.62, 5.534, 16.155], [-11.213, 5.524, 16.124], [-5.915, 5.542, 16.164], [-8.168, 9.476, 16.617], [-1.51, 3.848, 16.67], [-6.828, 3.807, 16.639], [-0.821, 0.951, 16.68], [-2.211, 6.634, 16.77], [-7.532, 6.625, 16.696], [2.091, 4.842, 17.094], [-3.251, 4.835, 17.168], [-8.539, 4.83, 17.167], [-2.412, 2.056, 17.295], [-9.112, 7.712, 17.25], [-3.736, 7.717, 17.384], [-4.229, 3.036, 17.863], [0.425, 5.882, 17.856], [1.085, 3.033, 17.818], [-10.249, 5.868, 17.848], [-4.911, 5.889, 17.892], [-5.579, 8.688, 17.892], [-1.248, 6.923, 18.583], [0.068, 1.247, 18.552], [-6.626, 6.896, 18.587], [-5.928, 4.077, 18.598], [-0.598, 4.071, 18.587], [-7.3, 9.729, 18.595], [-2.314, 5.108, 19.194], [-2.977, 7.945, 19.207], [-7.658, 5.101, 19.18], [-8.328, 7.939, 19.176], [-8.997, 10.766, 19.158], [-1.641, 2.278, 19.177], [1.319, 6.137, 19.769], [-3.355, 3.31, 19.782], [-4.025, 6.132, 19.806], [-4.708, 8.982, 19.801], [-9.367, 6.145, 19.76], [-10.038, 8.97, 19.75], [-0.355, 7.185, 20.47], [-5.026, 4.358, 20.476], [-5.704, 7.185, 20.471], [-6.373, 10.02, 20.468], [-11.038, 7.182, 20.453], [0.31, 4.358, 20.463], [-0.742, 2.56, 21.062], [-1.404, 5.39, 21.091], [-2.075, 8.226, 21.081], [-6.751, 5.389, 21.088], [-7.426, 8.219, 21.072], [-8.084, 11.048, 21.084], [-2.435, 3.595, 21.726], [-3.103, 6.427, 21.73], [-7.779, 3.595, 21.731], [-8.454, 6.418, 21.719], [-9.12, 9.249, 21.719], [-1.772, 0.761, 21.723], [1.191, 4.622, 22.36], [-3.472, 1.798, 22.363], [-4.138, 4.632, 22.366], [-4.815, 7.458, 22.37], [-9.49, 4.62, 22.373], [-10.158, 7.447, 22.361], [-0.514, 5.662, 22.979], [-5.183, 2.834, 22.979], [-5.858, 5.662, 22.979], [-6.536, 8.485, 22.982], [-11.204, 5.652, 22.986], [0.142, 2.824, 22.978], [-0.864, 1.042, 23.684], [-1.524, 3.883, 23.682], [-2.183, 6.705, 23.668], [-6.85, 3.884, 23.67], [-7.538, 6.708, 23.671], [-8.209, 9.531, 23.682]]}, "structure_relaxed_in_r2scan": {"lattice_angstrom": [[4.002, 5.66, 0.0], [-12.007, 5.66, 0.0], [3.131, -0.036, 42.263]], "species": ["N", "N", "N", "N", "N", "N", "Ti", "Ti", "Ti", "Ti", "Ti", "Ti", "N", "N", "N", "N", "N", "N", "Ti", "Ti", "Ti", "Ti", "Ti", "Ti", "N", "N", "N", "N", "N", "N", "Ti", "Ti", "Ti", "Ti", "Ti", "Ti", "Te", "Te", "Te", "Te", "Te", "Te", "Be", "Te", "Te", "Te", "Te", "Be", "Be", "Be", "Be", "Be", "Be", "Be", "Be", "Te", "Te", "Te", "Te", "Te", "Te", "Te", "Te", "Be", "Be", "Be", "Be", "Te", "Te", "Te", "Te", "Be", "Be", "Be", "Be", "Te", "Te", "Te", "Te", "Be", "Be", "Be", "Be", "Te", "Te", "Te", "Te", "Be", "Be", "Be", "Be", "Te", "Te", "Te", "Te", "Be", "Be", "Be", "Be", "Te", "Te", "Te", "Te", "Be", "Be", "Be", "Be", "Te", "Te", "Te", "Te", "Be", "Be", "Be", "Be", "Te", "Te", "Te", "Te", "Be", "Be", "Be", "Be", "Be", "Be", "Te", "Te", "Be", "Te", "Be", "Te", "Te", "Be", "Te", "Be", "Be", "Be", "Te", "Te", "Te", "Te", "Be", "Be", "Be", "Te", "Te", "N", "N", "N", "Ti", "Ti", "Ti", "Ti", "Ti", "Ti", "N", "N", "N", "N", "N", "N", "Ti", "Ti", "Ti", "Ti", "Ti", "Ti", "N", "N", "N", "N", "N", "N", "Ti", "Ti", "Ti", "Ti", "Ti", "Ti", "N", "N", "N", "N", "N", "N", "Ti", "Ti", "Ti", "Ti", "Ti", "Ti", "N", "N", "N", "N", "N", "N", "Ti", "Ti", "Ti", "Ti", "Ti", "Ti", "N", "N", "N", "N", "N", "N", "Ti", "Ti", "Ti", "Ti", "Ti", "Ti", "N", "N", "N", "N", "N", "N", "Ti", "Ti", "Ti", "Ti", "Ti", "Ti"], "cartesian_positions_angstrom": [[-1.719, 7.745, -18.009], [-6.38, 4.916, -18.008], [-0.404, 2.062, -18.006], [-1.054, 4.905, -18.013], [-7.049, 7.743, -17.988], [-7.717, 10.566, -17.983], [-2.737, 5.966, -17.437], [-3.418, 8.811, -17.418], [-8.103, 5.916, -17.414], [-2.076, 3.108, -17.415], [-8.788, 8.776, -17.411], [2.546, 5.918, -17.394], [-9.792, 6.975, -16.702], [-4.426, 6.997, -16.69], [-3.762, 4.166, -16.663], [0.885, 6.978, -16.656], [-5.127, 9.808, -16.64], [1.548, 4.135, -16.637], [-6.24, 7.946, -16.137], [-6.945, 10.765, -16.124], [-0.881, 8.001, -16.097], [0.433, 2.283, -16.09], [-5.568, 5.159, -16.092], [-0.232, 5.105, -16.089], [-1.869, 6.225, -15.518], [-0.553, 0.488, -15.497], [-1.205, 3.354, -15.494], [-6.524, 3.422, -15.491], [-7.216, 6.196, -15.482], [-7.836, 9.003, -15.462], [-8.784, 7.308, -15.019], [-3.383, 7.318, -15.017], [-2.748, 4.466, -14.962], [-2.083, 1.617, -14.956], [-8.048, 4.489, -14.905], [2.61, 4.439, -14.8], [1.235, 2.119, -13.395], [-4.691, 5.839, -13.326], [0.553, 5.331, -13.306], [-4.0, 2.691, -13.292], [-8.022, 4.297, -12.186], [-8.002, 10.068, -12.135], [-6.052, 8.915, -11.658], [-1.981, 7.138, -10.106], [-1.994, 1.517, -10.084], [-10.028, 7.116, -10.011], [-6.039, 7.132, -10.0], [-8.035, 11.384, -10.013], [-8.088, 5.732, -10.013], [-3.953, 6.018, -9.54], [0.034, 6.017, -9.518], [-2.033, 8.472, -8.036], [-1.981, 2.802, -8.037], [-9.968, 8.459, -8.016], [-6.04, 8.546, -7.962], [-8.006, 4.257, -8.039], [-8.025, 9.928, -8.013], [-4.009, 4.22, -7.998], [0.018, 4.213, -7.984], [-6.004, 7.075, -6.004], [-2.001, 7.075, -6.004], [-10.006, 7.075, -6.004], [-2.001, 1.415, -6.004], [-8.005, 5.66, -6.004], [-4.002, 5.66, -6.004], [0.0, 0.0, -6.004], [0.0, 5.66, -6.004], [-8.005, 4.245, -4.002], [-4.002, 4.245, -4.002], [-8.005, 9.905, -4.002], [0.0, 4.245, -4.002], [-6.004, 8.49, -4.002], [-6.004, 2.83, -4.002], [2.001, 2.83, -4.002], [-2.001, 2.83, -4.002], [-6.004, 7.075, -2.001], [-2.001, 7.075, -2.001], [-10.006, 7.075, -2.001], [-2.001, 1.415, -2.001], [-8.005, 5.66, -2.001], [-4.002, 5.66, -2.001], [0.0, 0.0, -2.001], [0.0, 5.66, -2.001], [-8.005, 4.245, 0.0], [-4.002, 4.245, 0.0], [-8.005, 9.905, 0.0], [0.0, 4.245, 0.0], [-6.004, 8.49, 0.0], [-6.004, 2.83, 0.0], [2.001, 2.83, 0.0], [-2.001, 2.83, 0.0], [-6.004, 7.075, 2.001], [-2.001, 7.075, 2.001], [-10.006, 7.075, 2.001], [-2.001, 1.415, 2.001], [-8.005, 5.66, 2.001], [-4.002, 5.66, 2.001], [0.0, 0.0, 2.001], [0.0, 5.66, 2.001], [-8.005, 4.245, 4.002], [-4.002, 4.245, 4.002], [-8.005, 9.905, 4.002], [0.0, 4.245, 4.002], [-6.004, 8.49, 4.002], [-6.004, 2.83, 4.002], [2.001, 2.83, 4.002], [-2.001, 2.83, 4.002], [-6.004, 7.075, 6.004], [-2.001, 7.075, 6.004], [-10.006, 7.075, 6.004], [-2.001, 1.415, 6.004], [-8.005, 5.66, 6.004], [-4.002, 5.66, 6.004], [0.0, 0.0, 6.004], [0.0, 5.66, 6.004], [-3.997, 4.24, 7.985], [-8.016, 4.237, 8.014], [0.018, 4.262, 8.013], [-8.015, 9.919, 8.025], [-2.005, 8.499, 7.977], [-6.028, 8.499, 7.981], [-10.001, 8.484, 8.016], [-1.982, 2.837, 8.009], [-4.021, 5.685, 9.95], [-8.03, 5.636, 10.032], [-2.007, 7.083, 9.952], [-6.035, 7.052, 9.945], [0.046, 5.717, 9.992], [-10.002, 7.042, 10.029], [-8.006, 11.286, 10.08], [-1.96, 1.46, 10.042], [-4.044, 4.286, 11.923], [-1.971, 8.454, 11.945], [-8.065, 4.218, 12.072], [-9.944, 8.554, 11.912], [-6.048, 8.512, 11.847], [-2.025, 2.972, 11.984], [0.104, 4.295, 11.975], [-7.982, 9.941, 12.13], [-5.954, 7.007, 13.845], [-1.948, 6.95, 13.841], [1.127, 5.267, 14.002], [-3.978, 5.436, 14.112], [-9.168, 5.092, 14.124], [-9.958, 7.37, 14.267], [-2.094, 1.858, 14.113], [-4.294, 4.551, 15.445], [0.958, 4.563, 15.406], [-5.589, 10.07, 15.469], [-5.223, 2.852, 16.064], [0.075, 2.791, 16.042], [-6.545, 8.464, 16.136], [-0.603, 5.55, 16.165], [-11.208, 5.53, 16.132], [-5.909, 5.553, 16.156], [-8.17, 9.486, 16.629], [-1.505, 3.866, 16.677], [-6.825, 3.815, 16.652], [-0.809, 0.963, 16.685], [-2.191, 6.661, 16.754], [-7.522, 6.64, 16.702], [2.123, 4.876, 17.086], [-3.223, 4.877, 17.13], [-8.516, 4.856, 17.163], [-2.398, 2.087, 17.278], [-9.104, 7.724, 17.246], [-3.736, 7.74, 17.349], [-4.231, 3.042, 17.851], [0.419, 5.884, 17.856], [1.082, 3.036, 17.822], [-10.256, 5.871, 17.851], [-4.92, 5.889, 17.887], [-5.585, 8.684, 17.888], [-1.283, 6.896, 18.616], [0.053, 1.226, 18.58], [-6.643, 6.879, 18.62], [-5.915, 4.09, 18.603], [-0.598, 4.071, 18.592], [-7.292, 9.725, 18.596], [-2.301, 5.114, 19.181], [-2.984, 7.945, 19.19], [-7.656, 5.102, 19.169], [-8.324, 7.941, 19.176], [-8.983, 10.768, 19.154], [-1.644, 2.278, 19.171], [1.314, 6.138, 19.742], [-3.348, 3.319, 19.76], [-4.026, 6.128, 19.785], [-4.696, 8.983, 19.78], [-9.367, 6.152, 19.744], [-10.027, 8.975, 19.738], [-0.355, 7.176, 20.466], [-5.032, 4.348, 20.478], [-5.697, 7.177, 20.474], [-6.377, 10.011, 20.471], [-11.038, 7.173, 20.453], [0.303, 4.35, 20.462], [-0.757, 2.532, 21.061], [-1.422, 5.365, 21.105], [-2.091, 8.21, 21.078], [-6.764, 5.371, 21.087], [-7.431, 8.191, 21.086], [-8.095, 11.023, 21.096], [-2.439, 3.579, 21.721], [-3.103, 6.411, 21.719], [-7.786, 3.574, 21.735], [-8.458, 6.399, 21.714], [-9.123, 9.232, 21.712], [-1.773, 0.746, 21.713], [1.201, 4.612, 22.349], [-3.469, 1.786, 22.329], [-4.139, 4.605, 22.364], [-4.814, 7.432, 22.348], [-9.479, 4.596, 22.37], [-10.152, 7.437, 22.339], [-0.523, 5.635, 22.976], [-5.196, 2.803, 22.967], [-5.866, 5.635, 22.979], [-6.537, 8.462, 22.97], [-11.203, 5.63, 22.978], [0.138, 2.801, 22.966], [-0.858, 1.009, 23.692], [-1.535, 3.834, 23.68], [-2.199, 6.662, 23.68], [-6.852, 3.855, 23.681], [-7.54, 6.686, 23.678], [-8.214, 9.502, 23.669]]}}, {"contact_face": "(100)", "contact_strains_percent": [0.3, -5.4], "area_angstrom2": 68.0, "formula": "Be43N56Te45Ti56", "electron_barrier_eV": 2.16, "hole_barrier_eV": 0.25, "interface_energy_J_per_m2": 1.45, "k_mesh": [6, 2, 1], "largest_force_eV_per_angstrom": 0.072, "relaxation_settled": true, "thickest_mixed_layer_angstrom": 0.0, "contact_atoms": 112, "contact_atoms_over_3.6_angstrom_from_the_semiconductors": 94, "structure_from_the_learned_potential": {"lattice_angstrom": [[0.0, 5.66, 0.0], [-12.007, 0.0, 0.0], [-2.014, -2.81, 46.83]], "species": ["N", "N", "N", "N", "N", "Ti", "Ti", "Ti", "Ti", "N", "N", "N", "Ti", "Ti", "Ti", "Ti", "Ti", "Ti", "Ti", "Ti", "Ti", "N", "N", "Ti", "N", "N", "N", "N", "Ti", "Ti", "N", "N", "Te", "Te", "Te", "Be", "Be", "Te", "Be", "Be", "Be", "Te", "Te", "Te", "Te", "Be", "Te", "Be", "Be", "Be", "Be", "Be", "Te", "Te", "Te", "Te", "Te", "Te", "Be", "Be", "Be", "Te", "Te", "Te", "Be", "Be", "Be", "Te", "Te", "Te", "Be", "Be", "Be", "Te", "Te", "Te", "Be", "Be", "Be", "Te", "Te", "Te", "Be", "Be", "Be", "Te", "Te", "Te", "Be", "Be", "Be", "Te", "Te", "Te", "Be", "Be", "Be", "Te", "Te", "Te", "Be", "Be", "Be", "Be", "Be", "Te", "Be", "Te", "Te", "Te", "Te", "Be", "Be", "Be", "Te", "Be", "Be", "Te", "Te", "Te", "N", "N", "Ti", "Ti", "N", "N", "N", "N", "Ti", "N", "N", "Ti", "Ti", "Ti", "Ti", "Ti", "Ti", "Ti", "Ti", "Ti", "N", "N", "N", "Ti", "Ti", "Ti", "Ti", "N", "N", "N", "N", "N", "N", "N", "N", "N", "N", "N", "N", "N", "Ti", "Ti", "Ti", "Ti", "Ti", "Ti", "Ti", "Ti", "N", "N", "N", "N", "N", "N", "N", "N", "Ti", "Ti", "Ti", "Ti", "Ti", "Ti", "Ti", "Ti", "N", "N", "N", "N", "N", "N", "N", "N", "Ti", "Ti", "Ti", "Ti", "Ti", "Ti", "Ti", "Ti"], "cartesian_positions_angstrom": [[-8.001, 4.777, -19.159], [-8.001, 1.952, -19.132], [-4.992, 4.779, -19.116], [-11.01, 4.779, -19.117], [-1.997, 4.779, -19.095], [-6.49, 0.546, -19.176], [-9.515, 0.546, -19.176], [-6.488, 3.356, -19.167], [-9.517, 3.356, -19.167], [-4.996, 1.951, -19.09], [-1.997, 1.951, -19.079], [-11.006, 1.951, -19.09], [-3.5, 0.552, -19.124], [-0.498, 0.552, -19.124], [-3.499, 3.351, -19.119], [-0.5, 3.351, -19.119], [-8.002, 4.778, -17.164], [-10.993, 4.785, -17.105], [-5.009, 4.785, -17.103], [-1.997, 4.782, -17.085], [-8.002, 1.947, -17.097], [-9.483, 0.522, -17.047], [-6.519, 0.522, -17.046], [-1.999, 1.956, -16.959], [-9.485, 3.381, -16.979], [-6.517, 3.382, -16.978], [-3.513, 0.533, -16.96], [-0.482, 0.532, -16.96], [-5.019, 1.96, -16.929], [-10.985, 1.96, -16.93], [-3.51, 3.376, -16.902], [-0.485, 3.376, -16.902], [-5.898, 1.554, -14.138], [-10.1, 1.551, -14.138], [-1.996, 1.476, -14.001], [-4.027, 0.367, -13.477], [-11.974, 0.367, -13.476], [-8.002, 4.319, -12.155], [-6.079, 2.884, -12.051], [-9.927, 2.884, -12.049], [-1.998, 2.898, -11.964], [-4.011, 4.249, -11.933], [-11.991, 4.248, -11.933], [-9.982, 1.421, -10.039], [-6.021, 1.422, -10.04], [-8.003, 5.586, -10.097], [-1.997, 1.436, -9.984], [-4.019, 5.696, -9.951], [-11.985, 5.695, -9.951], [-9.986, 2.823, -8.027], [-6.022, 2.822, -8.027], [-2.001, 2.851, -7.99], [-8.003, 4.252, -8.012], [-4.007, 4.245, -7.986], [-11.999, 4.244, -7.985], [-2.001, 1.415, -6.004], [-10.006, 1.415, -6.004], [-6.004, 1.415, -6.004], [0.0, 0.0, -6.004], [-8.005, 0.0, -6.004], [-4.002, 0.0, -6.004], [0.0, 4.245, -4.002], [-8.005, 4.245, -4.002], [-4.002, 4.245, -4.002], [-10.006, 2.83, -4.002], [-6.004, 2.83, -4.002], [-2.001, 2.83, -4.002], [-10.006, 1.415, -2.001], [-6.004, 1.415, -2.001], [-2.001, 1.415, -2.001], [-8.005, 0.0, -2.001], [-4.002, 0.0, -2.001], [0.0, 0.0, -2.001], [-8.005, 4.245, 0.0], [-4.002, 4.245, 0.0], [0.0, 4.245, 0.0], [-6.004, 2.83, 0.0], [-2.001, 2.83, 0.0], [-10.006, 2.83, 0.0], [-6.004, 1.415, 2.001], [-2.001, 1.415, 2.001], [-10.006, 1.415, 2.001], [-4.002, 0.0, 2.001], [0.0, 0.0, 2.001], [-8.005, 0.0, 2.001], [-4.002, 4.245, 4.002], [0.0, 4.245, 4.002], [-8.005, 4.245, 4.002], [-2.001, 2.83, 4.002], [-10.006, 2.83, 4.002], [-6.004, 2.83, 4.002], [-2.001, 1.415, 6.004], [-10.006, 1.415, 6.004], [-6.004, 1.415, 6.004], [0.0, 0.0, 6.004], [-8.005, 0.0, 6.004], [-4.002, 0.0, 6.004], [-8.0, 4.244, 7.987], [-0.009, 4.244, 7.986], [-4.005, 4.25, 8.013], [-10.009, 2.851, 7.99], [-5.988, 2.821, 8.028], [-2.024, 2.821, 8.028], [-7.993, 5.694, 9.952], [-0.023, 5.693, 9.952], [-10.011, 1.436, 9.984], [-4.007, 5.585, 10.098], [-5.988, 1.418, 10.04], [-2.025, 1.42, 10.041], [-0.019, 4.244, 11.932], [-8.0, 4.244, 11.932], [-10.014, 2.893, 11.968], [-2.087, 2.879, 12.055], [-5.937, 2.877, 12.054], [-4.012, 4.313, 12.154], [-0.036, 0.367, 13.468], [-7.983, 0.366, 13.47], [-10.012, 1.472, 14.008], [-1.907, 1.551, 14.142], [-6.11, 1.549, 14.145], [-11.529, 3.395, 16.902], [-8.503, 3.395, 16.902], [-1.032, 1.98, 16.937], [-6.996, 1.98, 16.937], [-2.528, 3.401, 16.976], [-11.531, 0.552, 16.963], [-8.501, 0.552, 16.963], [-5.498, 3.401, 16.978], [-10.018, 1.975, 16.963], [-2.53, 0.541, 17.049], [-5.495, 0.542, 17.05], [-4.014, 1.966, 17.097], [-10.016, 4.801, 17.089], [-1.02, 4.804, 17.107], [-7.006, 4.804, 17.108], [-4.013, 4.797, 17.167], [-11.519, 3.369, 19.12], [-8.52, 3.369, 19.121], [-11.52, 0.569, 19.125], [-8.518, 0.569, 19.125], [-10.017, 1.969, 19.081], [-1.009, 1.97, 19.092], [-7.018, 1.97, 19.092], [-2.501, 3.374, 19.169], [-5.53, 3.374, 19.17], [-2.503, 0.563, 19.178], [-5.527, 0.563, 19.178], [-10.017, 4.797, 19.098], [-1.005, 4.797, 19.117], [-7.023, 4.797, 19.118], [-4.014, 1.971, 19.132], [-4.014, 4.795, 19.16], [-11.517, 0.554, 21.278], [-8.518, 0.554, 21.279], [-5.516, 0.554, 21.312], [-2.511, 0.554, 21.311], [-11.517, 3.384, 21.273], [-8.518, 3.384, 21.273], [-5.516, 3.383, 21.304], [-2.511, 3.383, 21.304], [-10.019, 1.969, 21.22], [-7.02, 1.97, 21.246], [-4.015, 1.97, 21.257], [-1.011, 1.97, 21.246], [-10.019, 4.8, 21.223], [-7.019, 4.8, 21.244], [-4.015, 4.8, 21.267], [-1.012, 4.8, 21.244], [-10.016, 4.799, 23.399], [-7.014, 4.799, 23.416], [-4.012, 4.799, 23.438], [-1.01, 4.799, 23.416], [-10.016, 1.969, 23.393], [-7.014, 1.969, 23.415], [-4.012, 1.969, 23.432], [-1.011, 1.969, 23.415], [-8.517, 0.555, 23.41], [-5.514, 0.555, 23.429], [-2.513, 0.555, 23.429], [-11.518, 0.555, 23.41], [-8.517, 3.385, 23.407], [-5.514, 3.385, 23.425], [-2.513, 3.385, 23.425], [-11.518, 3.385, 23.407], [-8.513, 3.386, 25.52], [-5.512, 3.385, 25.553], [-2.513, 3.385, 25.552], [-11.519, 3.386, 25.52], [-8.513, 0.555, 25.527], [-5.512, 0.555, 25.558], [-2.513, 0.555, 25.558], [-11.519, 0.555, 25.527], [-7.013, 4.801, 25.589], [-4.014, 4.801, 25.616], [-1.015, 4.801, 25.588], [-10.018, 4.801, 25.578], [-7.014, 1.972, 25.592], [-4.014, 1.972, 25.614], [-1.014, 1.971, 25.592], [-10.017, 1.971, 25.569]]}, "structure_relaxed_in_r2scan": {"lattice_angstrom": [[0.0, 5.66, 0.0], [-12.007, 0.0, 0.0], [-2.014, -2.821, 46.803]], "species": ["N", "N", "N", "N", "N", "Ti", "Ti", "Ti", "Ti", "N", "N", "N", "Ti", "Ti", "Ti", "Ti", "Ti", "Ti", "Ti", "Ti", "Ti", "N", "N", "Ti", "N", "N", "N", "N", "Ti", "Ti", "N", "N", "Te", "Te", "Te", "Be", "Be", "Te", "Be", "Be", "Be", "Te", "Te", "Te", "Te", "Be", "Te", "Be", "Be", "Be", "Be", "Be", "Te", "Te", "Te", "Te", "Te", "Te", "Be", "Be", "Be", "Te", "Te", "Te", "Be", "Be", "Be", "Te", "Te", "Te", "Be", "Be", "Be", "Te", "Te", "Te", "Be", "Be", "Be", "Te", "Te", "Te", "Be", "Be", "Be", "Te", "Te", "Te", "Be", "Be", "Be", "Te", "Te", "Te", "Be", "Be", "Be", "Te", "Te", "Te", "Be", "Be", "Be", "Be", "Be", "Te", "Be", "Te", "Te", "Te", "Te", "Be", "Be", "Be", "Te", "Be", "Be", "Te", "Te", "Te", "N", "N", "Ti", "Ti", "N", "N", "N", "N", "Ti", "N", "N", "Ti", "Ti", "Ti", "Ti", "Ti", "Ti", "Ti", "Ti", "Ti", "N", "N", "N", "Ti", "Ti", "Ti", "Ti", "N", "N", "N", "N", "N", "N", "N", "N", "N", "N", "N", "N", "N", "Ti", "Ti", "Ti", "Ti", "Ti", "Ti", "Ti", "Ti", "N", "N", "N", "N", "N", "N", "N", "N", "Ti", "Ti", "Ti", "Ti", "Ti", "Ti", "Ti", "Ti", "N", "N", "N", "N", "N", "N", "N", "N", "Ti", "Ti", "Ti", "Ti", "Ti", "Ti", "Ti", "Ti"], "cartesian_positions_angstrom": [[-8.001, 4.79, -19.125], [-8.001, 1.962, -19.124], [-4.992, 4.792, -19.11], [-11.011, 4.792, -19.11], [-1.998, 4.793, -19.087], [-6.486, 0.559, -19.139], [-9.517, 0.559, -19.139], [-6.484, 3.362, -19.129], [-9.519, 3.362, -19.129], [-4.998, 1.964, -19.093], [-1.998, 1.964, -19.088], [-11.005, 1.964, -19.093], [-3.502, 0.568, -19.093], [-0.494, 0.568, -19.093], [-3.501, 3.359, -19.09], [-0.495, 3.359, -19.09], [-8.001, 4.783, -17.108], [-10.989, 4.801, -17.063], [-5.014, 4.801, -17.063], [-1.998, 4.79, -17.063], [-8.001, 1.952, -17.075], [-9.486, 0.534, -17.062], [-6.517, 0.534, -17.062], [-1.998, 1.959, -16.94], [-9.489, 3.39, -16.99], [-6.514, 3.39, -16.991], [-3.512, 0.543, -16.972], [-0.484, 0.543, -16.972], [-5.022, 1.977, -16.908], [-10.981, 1.977, -16.908], [-3.508, 3.386, -16.935], [-0.488, 3.386, -16.935], [-5.896, 1.487, -14.136], [-10.108, 1.487, -14.136], [-1.999, 1.466, -14.002], [-4.006, 0.368, -13.442], [-11.999, 0.368, -13.442], [-8.003, 4.274, -12.169], [-6.064, 2.858, -12.042], [-9.942, 2.858, -12.042], [-1.999, 2.9, -11.936], [-4.015, 4.24, -11.927], [-11.991, 4.24, -11.927], [-9.983, 1.405, -10.042], [-6.024, 1.405, -10.042], [-8.003, 5.575, -10.106], [-2.0, 1.428, -9.983], [-4.018, 5.69, -9.941], [-11.988, 5.69, -9.941], [-9.984, 2.816, -8.024], [-6.024, 2.816, -8.024], [-2.0, 2.85, -7.984], [-8.004, 4.248, -8.022], [-4.012, 4.24, -7.986], [-11.995, 4.241, -7.986], [-2.001, 1.415, -6.004], [-10.006, 1.415, -6.004], [-6.004, 1.415, -6.004], [0.0, 0.0, -6.004], [-8.005, 0.0, -6.004], [-4.002, 0.0, -6.004], [0.0, 4.245, -4.002], [-8.005, 4.245, -4.002], [-4.002, 4.245, -4.002], [-10.006, 2.83, -4.002], [-6.004, 2.83, -4.002], [-2.001, 2.83, -4.002], [-10.006, 1.415, -2.001], [-6.004, 1.415, -2.001], [-2.001, 1.415, -2.001], [-8.005, 0.0, -2.001], [-4.002, 0.0, -2.001], [0.0, 0.0, -2.001], [-8.005, 4.245, 0.0], [-4.002, 4.245, 0.0], [0.0, 4.245, 0.0], [-6.004, 2.83, 0.0], [-2.001, 2.83, 0.0], [-10.006, 2.83, 0.0], [-6.004, 1.415, 2.001], [-2.001, 1.415, 2.001], [-10.006, 1.415, 2.001], [-4.002, 0.0, 2.001], [0.0, 0.0, 2.001], [-8.005, 0.0, 2.001], [-4.002, 4.245, 4.002], [0.0, 4.245, 4.002], [-8.005, 4.245, 4.002], [-2.001, 2.83, 4.002], [-10.006, 2.83, 4.002], [-6.004, 2.83, 4.002], [-2.001, 1.415, 6.004], [-10.006, 1.415, 6.004], [-6.004, 1.415, 6.004], [0.0, 0.0, 6.004], [-8.005, 0.0, 6.004], [-4.002, 0.0, 6.004], [-7.995, 4.241, 7.988], [-0.012, 4.242, 7.988], [-4.004, 4.249, 8.025], [-10.007, 2.851, 7.985], [-5.983, 2.816, 8.026], [-2.024, 2.816, 8.025], [-7.99, 5.69, 9.944], [-0.019, 5.691, 9.944], [-10.008, 1.43, 9.985], [-4.005, 5.576, 10.109], [-5.985, 1.406, 10.045], [-2.025, 1.406, 10.045], [-0.018, 4.241, 11.931], [-7.993, 4.241, 11.932], [-10.009, 2.901, 11.94], [-2.066, 2.857, 12.047], [-5.945, 2.857, 12.048], [-4.006, 4.274, 12.172], [-0.009, 0.369, 13.447], [-8.003, 0.369, 13.448], [-10.01, 1.468, 14.011], [-1.898, 1.488, 14.145], [-6.114, 1.489, 14.146], [-11.525, 3.397, 16.946], [-8.504, 3.397, 16.946], [-1.032, 1.988, 16.919], [-6.99, 1.988, 16.921], [-2.524, 3.401, 17.001], [-11.529, 0.554, 16.984], [-8.501, 0.554, 16.984], [-5.499, 3.401, 17.002], [-10.015, 1.969, 16.952], [-2.527, 0.545, 17.074], [-5.495, 0.545, 17.075], [-4.012, 1.963, 17.088], [-10.015, 4.801, 17.075], [-1.024, 4.812, 17.074], [-6.999, 4.812, 17.075], [-4.011, 4.794, 17.121], [-11.518, 3.37, 19.101], [-8.512, 3.37, 19.102], [-11.519, 0.579, 19.105], [-8.511, 0.579, 19.105], [-10.015, 1.975, 19.1], [-1.008, 1.974, 19.105], [-7.015, 1.974, 19.105], [-2.494, 3.373, 19.141], [-5.529, 3.373, 19.141], [-2.496, 0.57, 19.151], [-5.527, 0.57, 19.152], [-10.015, 4.804, 19.1], [-1.002, 4.803, 19.122], [-7.02, 4.803, 19.122], [-4.011, 1.973, 19.137], [-4.011, 4.801, 19.138], [-11.514, 0.558, 21.257], [-8.516, 0.558, 21.257], [-5.513, 0.557, 21.281], [-2.51, 0.557, 21.281], [-11.514, 3.387, 21.252], [-8.516, 3.387, 21.252], [-5.513, 3.387, 21.273], [-2.51, 3.388, 21.273], [-10.015, 1.973, 21.279], [-7.019, 1.974, 21.293], [-4.012, 1.974, 21.264], [-1.005, 1.974, 21.294], [-10.015, 4.801, 21.245], [-7.02, 4.802, 21.286], [-4.012, 4.8, 21.297], [-1.004, 4.802, 21.286], [-10.015, 4.801, 23.396], [-7.011, 4.802, 23.402], [-4.011, 4.801, 23.417], [-1.011, 4.802, 23.402], [-10.015, 1.971, 23.399], [-7.015, 1.972, 23.413], [-4.011, 1.971, 23.419], [-1.008, 1.972, 23.413], [-8.514, 0.555, 23.404], [-5.513, 0.558, 23.415], [-2.509, 0.558, 23.414], [-11.515, 0.555, 23.404], [-8.513, 3.388, 23.402], [-5.512, 3.385, 23.411], [-2.51, 3.385, 23.411], [-11.516, 3.388, 23.401], [-8.514, 3.387, 25.535], [-5.51, 3.387, 25.558], [-2.513, 3.387, 25.558], [-11.517, 3.387, 25.534], [-8.513, 0.557, 25.542], [-5.51, 0.557, 25.564], [-2.513, 0.556, 25.564], [-11.517, 0.557, 25.542], [-7.008, 4.803, 25.522], [-4.012, 4.803, 25.537], [-1.015, 4.803, 25.522], [-10.015, 4.803, 25.551], [-7.007, 1.971, 25.53], [-4.012, 1.971, 25.571], [-1.016, 1.971, 25.53], [-10.015, 1.97, 25.519]]}}], "notes_on_the_results": {"notes": ["in cell 1 the two interfaces together are rich in the semiconductor's anions, as the search could choose among a face's endings and add atoms; a real contact with fewer to draw on could have another barrier", "the search could add or remove atoms at the chemical potentials given, as if from a reservoir, and the interface energy includes what that gained; had the two crystals been their only source, with pure elements left over, the same cells would give 1.94 J/m², or less if those elements reacted in turn"]}, "run_times": ["structure search with the learned potential PET-MAD, 7 runs (126 to 258 atoms): 577 to 1,108 s each on 16 vCPUs (AMD EPYC).", "r²SCAN relaxation in our DFT code, 2 runs (200 to 227 atoms): 293 to 406 s each on 16 vCPUs (AMD EPYC).", "r²SCAN single point in our DFT code (227 atoms): 390 s on 60 vCPUs (AMD EPYC).", "r²SCAN single point in our DFT code (200 atoms): 288 s on 16 vCPUs (AMD EPYC)."]}